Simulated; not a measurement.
{"formula": "HfZrRh2", "space_group": "Cmcm", "property": "relaxed structure and formation energy", "method": {"name": "r²SCAN", "program": "dft", "known_error": "On alloys and other crystals with few anions or none in our tests, it missed measured formation enthalpies by 0.05 eV per atom and volumes by 1.5% on average. Its competing phases and elements may have used any of our builds. Put on one zero, their energies agreed within 0.13 meV per atom in nine of ten, but about one magnetic run in fifty ended in another state."}, "notes": ["A learned potential took the relaxation's first steps, and DFT finished it. No distortion of lower symmetry was looked for, except any that an order of spins or orbitals brings, so the crystal may be unstable against one.", "The values with spin–orbit coupling rest on a further run, with no atom moved. All the others leave it out.", "The hull is built from a list of measured and predicted phases of these elements, in the same method. Most of those were relaxed by a learned potential and then loosely by DFT, which in a few left the potential's cell as it was.", "In our tests the cohesive energies of 22 transition metals missed by 0.4 eV per atom on average, and a compound carries its elements' errors in proportion.", "The states at the Fermi level are averaged over about 0.1 eV.", "A label such as Rh1 counts that element's sites, in the structure's order.", "The formation energy is relative to hcp Hf, ω-Zr (lower in r²SCAN than its usual form) and fcc Rh."], "values": {"formation_energy_eV_per_atom": -0.929, "energy_above_hull_meV_per_atom": 0, "cohesive_energy_eV_per_atom": 6.66, "band_gap_eV": 0.0, "states_at_fermi_level_per_eV_per_atom": 0.37, "unenhanced_sommerfeld_coefficient_mJ_per_K2_per_mol_of_atoms": 0.87, "density_g_per_cm3": 11.08, "volume_Å3_per_atom": 17.82, "magnetic_order": "none", "formation_energy_with_spin_orbit_eV_per_atom": -0.933, "band_gap_with_spin_orbit_eV": 0.0, "states_at_fermi_level_with_spin_orbit_per_eV_per_atom": 0.37, "dimensions_of_bonding": 3, "is_polar": false, "nearest_neighbours_Å": {"Hf–Rh": 2.68, "Zr–Rh": 2.71}, "neighbours": {"Hf": "8 Rh (2 at 2.68, 4 at 2.75 and 2 at 2.83 Å), 4 Hf (2 at 3.22 and 2 at 3.35 Å) and 2 Zr at 3.40 Å", "Zr": "7 Rh (1 at 2.71, 4 at 2.79 and 2 at 3.18 Å), 6 Zr (2 at 3.35 and 4 at 3.51 Å) and 2 Hf at 3.40 Å", "Rh1": "6 Hf (4 at 2.75 and 2 at 2.83 Å), 4 Rh (2 at 3.08 and 2 at 3.09 Å) and 2 Zr at 3.18 Å", "Rh2": "2 Hf at 2.68 Å, 5 Zr (1 at 2.71 and 4 at 2.79 Å) and 2 Rh at 3.08 Å"}, "lowest_mixture_of_other_formulas": [{"formula": "HfZr2Rh3", "space_group": "Immm", "share_of_atoms": 0.75, "formation_energy_eV_per_atom": -0.914, "structure_is_from": "Alexandria"}, {"formula": "HfRh", "space_group": "Cmcm", "share_of_atoms": 0.25, "formation_energy_eV_per_atom": -0.946, "structure_is_by_analogy": true}], "energy_above_that_mixture_meV_per_atom": -7}, "structure": {"cell": {"a": 3.345, "b": 19.577, "c": 4.353}, "sites": [["Hf", "4c", 0, 0.0606, 0.25], ["Zr", "4c", 0, 0.8059, 0.25], ["Rh", "4c", 0, 0.4438, 0.25], ["Rh", "4c", 0, 0.6675, 0.25]], "relaxed_in": "r²SCAN", "before_relaxation": {"source": "a calculated one from the Open Quantum Materials Database", "space_group": "Cmcm", "cell": {"a": 3.35, "b": 19.643, "c": 4.38}, "sites": [["Hf", "4c", 0, 0.0603, 0.25], ["Zr", "4c", 0, 0.8055, 0.25], ["Rh", "4c", 0, 0.4438, 0.25], ["Rh", "4c", 0, 0.6672, 0.25]]}}, "notes_on_the_results": {"notes": ["Learned potentials relaxed some other structures of this formula and put them higher, and DFT didn't calculate them. The nearest is in space group Fm-3m, and is estimated to lie about 90 meV per atom higher.", "The relaxed crystal is itself among the listed phases, one from OQMD.", "No lower state came from starting with parallel or opposed spins."]}, "run_times": {"relaxation_and_ground_state": ["The learned potential PET-MAD, first guess at the structure, which DFT may not use (8 atoms): 12 s on 4 vCPUs (AMD EPYC).", "r²SCAN single point, 11 runs: from 7 s (8 atoms, 336 k-points, light settings) to 2.5 min (16 atoms, 168 k-points, spin-polarised, light settings) on 4 vCPUs, summing to 7.6 min.", "r²SCAN single point (16 atoms, 168 k-points, spin-polarised, light settings): 28 s on 16 vCPUs (AMD EPYC).", "r²SCAN relaxation (8 atoms, 336 k-points, 5 steps): 22 s on 4 vCPUs (Intel Xeon 6975P-C).", "r²SCAN relaxation (8 atoms, 640 k-points, 6 steps): 24 s on 16 vCPUs (Intel Xeon).", "r²SCAN single point with band energies (8 atoms, 384 k-points, bands at 283 k-points): 21 s on 16 vCPUs (AMD EPYC).", "r²SCAN single point with density of states (8 atoms, 189 k-points, 1,512-point k-mesh for the density of states): 13 s on 4 vCPUs (AMD EPYC 9R45).", "r²SCAN+SOC single point with density of states (8 atoms, 189 k-points, 1,512-point k-mesh for the density of states): 41 s on 16 vCPUs (AMD EPYC).", "Together these used 64 vCPU-minutes."]}}